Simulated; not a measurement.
{"film": "amorphous In–Ga–Zn oxide (In:Ga:Zn = 4:1:1)", "defect": "one added H", "method": "Plane-wave PAW DFT in VASP 6.6.1, with the potentials In_d, Ga_d_GW, Zn, O and H, at 450 eV, in a periodic amorphous cell of about 72 metal atoms, made self-consistent at the one k-point (¼, ¼, ¼). Each run begins with a rough one in PBEsol, which in a charged cell gives a BRMIX warning, as it starts from neutral atoms. Every run is a single point at a structure that r²SCAN relaxed in our DFT code, in a cell that a learned potential had quenched. A defect's structure is a minimum from a search about one site. It needn't be the lowest there, nor its charge the stable one. The cell has one defect for about 100 O, and a uniform background cancels any charge. Its O are matched to the perfect film's by the least movement, which also names any vacant site, and a distance from the defect is from the nearest of that site and its H. r²SCAN and LAK are meta-GGAs, and HSE06 is a screened hybrid. A quadrupole coupling, as NMR sees it, is C_Q = eQV_zz/h, where V_zz is the largest principal value in size of the electric field gradient at the nucleus, with the atoms at rest and no spin. η is that tensor's asymmetry, from 0 to 1, and near 1 the sign of C_Q means little. Q is 2.85783 for ²H, −25.58 for ¹⁷O, 772 for ¹¹⁵In, 107 for ⁷¹Ga and 122 for ⁶⁷Zn, in mb (Pyykkö, Mol. Phys. 116, 1328, 2018), the last good to 8%. The cores are frozen, so their polarisation is left out. The atoms described are any H, any hydroxyl's O, the nearest metal to any H on metal and, where electrons are trapped, the nearby metal or pair of metals whose spheres gain most s electrons in r²SCAN. Beside an H, those must also match the metals that hold the electrons in our DFT code. If that leaves no O or no metal, the most changed one is added, which is that within 4 Å whose 1s level the defect moves most, up or down. In, Ga and Zn count as bonded to O within 2.65, 2.35 and 2.5 Å, and to H within 2.45, 2.2 and 2.25, and H to O within 1.3.", "film's_making": "The film is modelled by 7 cubic, periodic and stoichiometric cells of 174 atoms, with no surface and no hydrogen of their own. A learned potential cooled each from a melt, at 10 K/ps from 1,900 to 700 K, at no pressure. 1 more of this film's cells was dropped for beginning to crystallise. r²SCAN relaxed the cells to zero pressure, though a cube keeps a shear stress of about 1 GPa, and aged them: it put a vacancy (neutral, and +2) or a proton at each O, or a hydride beside each metal atom, relaxed, undid that and relaxed again, and kept any form that was over 0.04 eV lower with no O–O or metal–metal bond. A wider search can still find lower ones. A sputtered or ALD film isn't made so, and its structure may differ.", "known_errors": "Against PySCF's r²SCAN with all electrons in 11 small molecules, the gradients at In, Ga and Zn were on average 10 to 12% too small with the usual potentials, and 2 to 4% with semicore ones, which free the next s and p shells. With either they were about 4% too small at O, and 3% too large at H. In four cells of amorphous InGaZnO₄, semicore potentials raised In's by 10%, Ga's by 9% and Zn's by 4%. No value here is corrected for that. In five defects' cells with the usual potentials, a cutoff of 600 eV or four k-points moved an element's in r²SCAN by under 1% on average. No larger cell was tried, and no second code has repeated a film.", "lab_check": "Against seven measured couplings of Zn, Ga and O in crystalline oxides and hydroxides, r²SCAN's median miss was 20%, which misses our bar of 15%, LAK's 20% and HSE06's 18%. r²SCAN's were 20 to 26% too small at three Ga, 43% at the one Zn, and up to 17% too large at three O. With semicore potentials, which we tried afterwards, its median miss was 18%. We found none at In or H, or in a film.", "series": "Quadrupole couplings: added H atoms in amorphous In–Ga–Zn oxide (In:Ga:Zn = 4:1:1)", "cell": {"name": "cell 3, site 163", "atoms_with_no_defect": "In48 Ga12 Zn12 O102", "side_Å": 13.18, "film's_density_g/cm³": 6.37}, "charge": "−1", "hydrogen_is": "H on metal", "atoms_within_4_Å_of_the_defect_or_described_below,_by_their_numbers_in_this_cell,_xyz_in_Å": "H 174: 0.00 0.00 0.00; Zn 68: 0.87 0.07 -1.50; In 37: 1.39 -1.74 0.65; In 40: -1.85 -0.71 1.31; In 17: 0.97 1.65 1.58; O 142: 2.38 0.25 0.70; O 126: 1.12 -1.89 -1.46; O 120: -0.67 -2.41 0.83; O 163: -0.62 0.48 2.54; O 87: -0.28 1.23 -2.50; O 145: -2.74 0.65 0.10; O 119: -0.10 2.88 0.19; In 4: -1.62 2.28 -1.15; O 161: -1.59 -1.40 -2.41; In 9: -0.71 -3.05 -1.34; O 74: 2.56 1.08 -2.11; O 133: 1.66 -1.73 2.74; In 28: -3.33 -0.71 -1.50", "about_this_form": ["This form came from a search for H on metal, which usually isn't the lowest at this charge: in r²SCAN a hydroxyl beside a metal–metal bond is often lower.", "The film doesn't go back once this defect is undone, so its changes include a lasting rearrangement."], "nuclei": [{"nucleus": "²H of atom 174", "is": "an H on metal", "neighbours_(and_how_many_O_each_metal_has)": "Zn at 1.74 Å (3 O), In at 2.32 Å (5 O), In at 2.37 Å (5 O); nearest O at 2.50 and 2.64 Å", "C_Q_MHz": {"r²SCAN": 0.031, "LAK": 0.032, "HSE06": 0.034}, "η": {"r²SCAN": 0.14, "LAK": 0.15, "HSE06": 0.13}}, {"nucleus": "¹⁷O of atom 163", "is": "the most changed O within 4 Å", "neighbours_(and_how_many_O_each_metal_has)": "In at 2.10 Å (5 O), In at 2.20 Å (6 O), In at 2.24 Å (6 O), In at 2.25 Å (6 O)", "from_the_defect_Å": 2.66, "in_the_perfect_film": "In at 2.09 Å (5 O), In at 2.10 Å (6 O), In at 2.12 Å (6 O), In at 2.36 Å (6 O)", "moved_from_there_Å": 0.28, "in_the_perfect_film_in_r²SCAN": {"C_Q_MHz": 2.46, "η": 0.83}, "C_Q_MHz": {"r²SCAN": -2.38, "LAK": -2.26, "HSE06": -2.52}, "η": {"r²SCAN": 0.31, "LAK": 0.28, "HSE06": 0.32}}, {"nucleus": "⁶⁷Zn of atom 68", "is": "the nearest metal to an H on metal", "neighbours": "O at 1.92, 1.98 and 2.06 Å; H at 1.74 Å; nearest metal Zn at 2.74 Å", "from_the_defect_Å": 1.74, "in_the_perfect_film": "O at 1.94, 1.97, 2.01 and 2.03 Å; nearest metal Zn at 2.70 Å", "moved_from_there_Å": 0.65, "in_the_perfect_film_in_r²SCAN": {"C_Q_MHz": 22.7, "η": 0.46}, "C_Q_MHz": {"r²SCAN": 23.6, "LAK": 24.1, "HSE06": 24.0}, "η": {"r²SCAN": 0.89, "LAK": 0.87, "HSE06": 0.92}}], "other_atoms_within_4_Å": {"columns": "the atom (and its neighbours), its distance from the defect in Å, C_Q in MHz in the perfect film in r²SCAN, the same here in r²SCAN, LAK and HSE06, and η here in r²SCAN", "rows": ["In 37 (5 O and 1 H, was 6 O) 2.32 262 196 194 205 0.74", "In 40 (5 O and 1 H, was 5 O) 2.37 -184 -170 -170 -179 0.30", "In 17 (6 O) 2.48 153 195 193 205 0.52", "O 142 (In4, was In3Zn) 2.50 3.60 -1.56 -1.53 -1.63 0.36", "O 126 (In3Zn) 2.64 3.41 3.43 3.24 3.57 0.25", "O 120 (In4) 2.64 0.98 -1.78 -1.65 -1.89 0.72", "O 87 (InZn3) 2.80 1.73 0.88 0.81 -1.00 0.97", "O 145 (In4, was In3) 2.82 4.67 -3.05 -2.78 -3.30 0.53", "O 119 (In3Zn) 2.89 -2.59 2.53 2.33 2.71 0.71", "In 4 (6 O) 3.02 287 -115 -115 -121 0.92", "O 161 (In3Zn) 3.21 -2.66 2.25 2.15 2.28 0.23", "In 9 (6 O) 3.41 81 220 219 232 0.46", "O 74 (InGaZn2) 3.49 -1.97 1.68 1.50 1.84 0.82", "O 133 (In4) 3.64 -2.44 3.14 2.91 3.30 0.84", "In 28 (6 O) 3.72 -112 -105 105 -111 0.99"]}, "run_times": ["r²SCAN ground state, with core levels and field gradients, in VASP, 2 runs (174 to 175 atoms): 400 to 561 s each on 16 vCPUs (AMD EPYC).", "LAK ground state, with core levels and field gradients, in VASP (175 atoms): 1,085 s on 16 vCPUs (AMD EPYC).", "HSE06 ground state, with core levels and field gradients, in VASP (175 atoms): 4,032 s on 16 vCPUs (Intel Xeon)."]}